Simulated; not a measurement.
{"formula": "NiVTe4", "space_group": "C2/m", "property": "band gap", "method": {"name": "HSE06, without phonons or spin–orbit coupling", "program": "dft", "known_error": "In our tests HSE06 left no gap in two magnets that are measured to have one of about 1 eV or more."}, "notes": ["The calculation keeps the crystal's symmetry, so it could miss a gap that needs orbitals or charges to order, or atoms to pair.", "The remaining notes are on the crystal's structure and ground state.", "r²SCAN+rVV10 can give a metal moments that are too large, or that the real one lacks, and can choose the wrong order."], "values": {"band_gap_eV": 0.0}, "structure": {"cell": {"a": 13.456, "b": 3.717, "c": 6.79, "beta": 117.93}, "sites": [["Ni", "2a", 0, 0, 0], ["V", "2d", 0, 0.5, 0.5], ["Te", "4i", 0.1263, 0, 0.8005], ["Te", "4i", 0.3815, 0, 0.7316]], "relaxed_in": "r²SCAN+rVV10", "starting_structure": "a calculated one from the Alexandria database"}, "ground_state": {"method": "r²SCAN+rVV10", "program": "dft", "energy_above_hull_meV_per_atom": 96, "band_gap_eV": 0.0, "band_gap_with_spin_orbit_eV": 0.0, "magnetic_order": "antiferromagnetic"}, "run_times": {"this_property": ["HSE06 single point with band energies (12 atoms, 54 k-points, bands at 11 k-points, spin-polarised): 2.0 min on 16 vCPUs (AMD EPYC).", "HSE06 single point with band energies (12 atoms, 54 k-points, bands at 11 k-points, spin-polarised): 80 s on 32 vCPUs (AMD EPYC).", "PBEsol+U single point, 6 runs (12 atoms, 15 k-points, spin-polarised): 11 to 17 s each on 4 vCPUs (AMD EPYC), summing to 83 s.", "PBEsol+U search for the lowest filling of the orbitals (12 atoms, 15 k-points, spin-polarised, light settings): 4.9 min on 4 vCPUs (AMD EPYC).", "Together these used 1.7 vCPU-hours."]}}